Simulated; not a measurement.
{"formula": "NaNd3GeS7", "space_group": "P6_3", "property": "infrared spectrum", "method": {"name": "r²SCAN, from the harmonic vibrations at Γ and the Born charges", "program": "our DFT code", "known_error": "In our tests of r²SCAN on 200 measured infrared and Raman lines of 41 crystals, half of the frequencies were within 1.6% and nine in ten within 7%, soft ones worst, but no intensity was compared with a measurement; none of those tests used our PAW files with 4f in the core."}, "notes": ["By symmetry, the optical modes are 12E2, seen in Raman spectra alone; 11A + 11E1, seen in both Raman and infrared spectra; and 12B, seen in neither.", "Only a few kinds of bond are examined in naming a mode's motion, so it may also stretch others.", "The lines are at their harmonic, transverse frequencies. Stability away from Γ wasn't calculated. Intensities are areas, averaged over directions and for a mole of the formula as it's written. A relative one has the largest as 100, and is null where symmetry forbids the line. Brackets give the direction of the field that is absorbed. Only the main shares of the kinetic energy are given.", "The remaining notes are on the crystal's structure and ground state.", "Nd is calculated as trivalent, with its 4f electrons held in the core, so their moment and levels are left out. Its PAW file is pslibrary's, regenerated with an added f projector that was set by agreement with VASP.", "The gap in r²SCAN is usually too narrow, but the 4f levels that are left out, above all Pr's and Tb's, can really lie inside a wide gap, and make the real one narrower still."], "values": {"infrared_active_lines": 22, "strongest_line_cm-1": 234, "its_intensity_km_per_mol": 1718, "total_intensity_km_per_mol": 5062, "highest_polar_longitudinal_frequency_cm-1": 436, "lines": [{"frequency_cm-1": 53, "symmetry": "A (∥ c)", "relative_intensity": 1, "raman_active": true, "kinetic_energy": "Nd 83%, S 16%"}, {"frequency_cm-1": 80, "symmetry": "E1 (⊥ c)", "relative_intensity": 0, "raman_active": true, "kinetic_energy": "Nd 91%"}, {"frequency_cm-1": 81, "symmetry": "E2", "relative_intensity": null, "raman_active": true, "kinetic_energy": "Nd 82%"}, {"frequency_cm-1": 84, "symmetry": "B", "relative_intensity": null, "raman_active": false, "kinetic_energy": "Nd 72%, Ge 15%"}, {"frequency_cm-1": 86, "symmetry": "E2", "relative_intensity": null, "raman_active": true, "kinetic_energy": "Nd 77%"}, {"frequency_cm-1": 88, "symmetry": "B", "relative_intensity": null, "raman_active": false, "kinetic_energy": "Nd 91%"}, {"frequency_cm-1": 102, "symmetry": "E2", "relative_intensity": null, "raman_active": true, "kinetic_energy": "Nd 79%"}, {"frequency_cm-1": 103, "symmetry": "E1 (⊥ c)", "relative_intensity": 1, "raman_active": true, "kinetic_energy": "Nd 78%"}, {"frequency_cm-1": 115, "symmetry": "A (∥ c)", "relative_intensity": 11, "raman_active": true, "kinetic_energy": "S 62%, Na 23%", "motion": "stretches Nd–S"}, {"frequency_cm-1": 118, "symmetry": "E1 (⊥ c)", "relative_intensity": 8, "raman_active": true, "kinetic_energy": "Ge 37%, Nd 31%, S 29%"}, {"frequency_cm-1": 125, "symmetry": "E2", "relative_intensity": null, "raman_active": true, "kinetic_energy": "Nd 44%, Ge 32%, S 24%"}, {"frequency_cm-1": 126, "symmetry": "B", "relative_intensity": null, "raman_active": false, "kinetic_energy": "Nd 88%"}, {"frequency_cm-1": 132, "symmetry": "A (∥ c)", "relative_intensity": 20, "raman_active": true, "kinetic_energy": "Nd 50%, S 26%, Ge 21%"}, {"frequency_cm-1": 150, "symmetry": "B", "relative_intensity": null, "raman_active": false, "kinetic_energy": "Nd 38%, S 32%, Ge 30%"}, {"frequency_cm-1": 152, "symmetry": "A (∥ c)", "relative_intensity": 3, "raman_active": true, "kinetic_energy": "Nd 84%"}, {"frequency_cm-1": 160, "symmetry": "E1 (⊥ c)", "relative_intensity": 27, "raman_active": true, "kinetic_energy": "S 69%, Nd 16%"}, {"frequency_cm-1": 177, "symmetry": "E2", "relative_intensity": null, "raman_active": true, "kinetic_energy": "S 93%", "motion": "turns GeS₄ groups"}, {"frequency_cm-1": 178, "symmetry": "E1 (⊥ c)", "relative_intensity": 15, "raman_active": true, "kinetic_energy": "S 84%", "motion": "stretches Nd–S"}, {"frequency_cm-1": 185, "symmetry": "E2", "relative_intensity": null, "raman_active": true, "kinetic_energy": "S 81%"}, {"frequency_cm-1": 191, "symmetry": "E1 (⊥ c)", "relative_intensity": 5, "raman_active": true, "kinetic_energy": "S 91%", "motion": "stretches Nd–S"}, {"frequency_cm-1": 195, "symmetry": "B", "relative_intensity": null, "raman_active": false, "kinetic_energy": "S 82%"}, {"frequency_cm-1": 195, "symmetry": "E2", "relative_intensity": null, "raman_active": true, "kinetic_energy": "S 67%, Na 32%"}, {"frequency_cm-1": 197, "symmetry": "A (∥ c)", "relative_intensity": 0, "raman_active": true, "kinetic_energy": "S 78%", "motion": "stretches Nd–S"}, {"frequency_cm-1": 203, "symmetry": "B", "relative_intensity": null, "raman_active": false, "kinetic_energy": "S 88%"}, {"frequency_cm-1": 211, "symmetry": "A (∥ c)", "relative_intensity": 12, "raman_active": true, "kinetic_energy": "S 48%, Na 48%"}, {"frequency_cm-1": 213, "symmetry": "E1 (⊥ c)", "relative_intensity": 0, "raman_active": true, "kinetic_energy": "S 93%", "motion": "bends GeS₄ groups"}, {"frequency_cm-1": 216, "symmetry": "E2", "relative_intensity": null, "raman_active": true, "kinetic_energy": "S 92%", "motion": "bends GeS₄ groups"}, {"frequency_cm-1": 221, "symmetry": "A (∥ c)", "relative_intensity": 21, "raman_active": true, "kinetic_energy": "S 77%", "motion": "stretches Nd–S"}, {"frequency_cm-1": 234, "symmetry": "E1 (⊥ c)", "relative_intensity": 100, "raman_active": true, "kinetic_energy": "S 83%", "motion": "stretches Nd–S"}, {"frequency_cm-1": 237, "symmetry": "B", "relative_intensity": null, "raman_active": false, "kinetic_energy": "S 98%", "motion": "stretches Nd–S"}, {"frequency_cm-1": 237, "symmetry": "A (∥ c)", "relative_intensity": 0, "raman_active": true, "kinetic_energy": "S 96%"}, {"frequency_cm-1": 247, "symmetry": "E2", "relative_intensity": null, "raman_active": true, "kinetic_energy": "S 73%, Na 25%", "motion": "stretches Nd–S"}, {"frequency_cm-1": 248, "symmetry": "B", "relative_intensity": null, "raman_active": false, "kinetic_energy": "S 92%", "motion": "stretches Nd–S"}, {"frequency_cm-1": 256, "symmetry": "E2", "relative_intensity": null, "raman_active": true, "kinetic_energy": "S 77%, Na 21%", "motion": "stretches Nd–S"}, {"frequency_cm-1": 265, "symmetry": "A (∥ c)", "relative_intensity": 13, "raman_active": true, "kinetic_energy": "S 85%", "motion": "stretches Nd–S"}, {"frequency_cm-1": 269, "symmetry": "E1 (⊥ c)", "relative_intensity": 10, "raman_active": true, "kinetic_energy": "S 55%, Na 45%"}, {"frequency_cm-1": 275, "symmetry": "B", "relative_intensity": null, "raman_active": false, "kinetic_energy": "S 86%", "motion": "stretches Nd–S"}, {"frequency_cm-1": 285, "symmetry": "E2", "relative_intensity": null, "raman_active": true, "kinetic_energy": "S 94%", "motion": "stretches Nd–S"}, {"frequency_cm-1": 295, "symmetry": "B", "relative_intensity": null, "raman_active": false, "kinetic_energy": "Na 74%, S 24%"}, {"frequency_cm-1": 302, "symmetry": "E1 (⊥ c)", "relative_intensity": 1, "raman_active": true, "kinetic_energy": "S 80%, Na 16%", "motion": "stretches Nd–S"}, {"frequency_cm-1": 362, "symmetry": "B", "relative_intensity": null, "raman_active": false, "kinetic_energy": "S 98%", "motion": "stretches Ge–S symmetrically"}, {"frequency_cm-1": 363, "symmetry": "A (∥ c)", "relative_intensity": 0, "raman_active": true, "kinetic_energy": "S 99%", "motion": "stretches Ge–S symmetrically"}, {"frequency_cm-1": 372, "symmetry": "E1 (⊥ c)", "relative_intensity": 27, "raman_active": true, "kinetic_energy": "S 71%, Ge 29%", "motion": "stretches Ge–S antisymmetrically"}, {"frequency_cm-1": 385, "symmetry": "E2", "relative_intensity": null, "raman_active": true, "kinetic_energy": "S 69%, Ge 30%", "motion": "stretches Ge–S antisymmetrically"}, {"frequency_cm-1": 424, "symmetry": "A (∥ c)", "relative_intensity": 15, "raman_active": true, "kinetic_energy": "S 72%, Ge 28%", "motion": "stretches Ge–S antisymmetrically"}, {"frequency_cm-1": 425, "symmetry": "B", "relative_intensity": null, "raman_active": false, "kinetic_energy": "S 71%, Ge 29%", "motion": "stretches Ge–S antisymmetrically"}]}, "structure": {"cell": {"a": 10.282, "c": 5.846}, "sites": [["Na", "2a", 0, 0, 0], ["Nd", "6c", 0.127, 0.3603, 0.2702], ["Ge", "2b", "1/3", "2/3", 0.8542], ["S", "2b", "1/3", "2/3", 0.4806], ["S", "6c", 0.0915, 0.2576, 0.7482], ["S", "6c", 0.1075, 0.5874, 0.0082]], "relaxed_in": "r²SCAN", "starting_structure": "a calculated one from the Materials Project"}, "ground_state": {"method": "r²SCAN", "program": "our DFT code", "energy_above_hull_meV_per_atom": 3, "magnetic_order_without_4f_moments": "none"}, "notes_on_the_results": {"notes": ["The Born charges, as means over directions and each element's atoms, are 0.94 for Na, 4.07 for Nd, 2.90 for Ge and −2.29 for S. A line's dipole needn't follow from the mean Born charges, since their principal values run from −3.26 to −1.60 for S."]}, "run_times": {"this_property": ["Our DFT code, r²SCAN DFPT Γ-point phonons, permittivity and Born charges with their ground state (24 atoms, 45 k-points, 96-point k-mesh for the field's response in a reduced basis): 28 min on 16 vCPUs (Intel Xeon)."]}}